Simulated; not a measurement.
{"formula": "Ce5AgSn3", "space_group": "P6_3/mcm", "property": "surface energy and work function", "of": {"face": "(0 0 0 1)", "termination": "half a plane of Ce2Ag, with Ce3Sn3 at 1.65 Å beneath it as cut"}, "method": {"name": "r²SCAN on a slab", "program": "dft", "known_error": "In our r²SCAN tests on four faces of Fe and Ni, work functions were 0.25 to 1.0 eV too low, and Fe's mean surface energy matched measurement; other magnets' are untested."}, "notes": ["The slab was started in the crystal's magnetic order, and no other was tried at the face.", "Its f electrons can settle in other orbitals than the crystal's, which isn't checked directly. In our tests that moved a metal's surface energy by about 0.1 J/m², and made an oxide's far too high.", "The surface stress is rough: in our test on one face of a metal, it went from 0.8 to 1.9 N/m with the mesh and the thickness.", "The moments are sizes, for each element's outermost atoms, however deep those lie. Each is within a sphere whose radius is about 0.4 of its atom's shortest bond, so a change in that bond at the face changes the value by that alone.", "The cut leaves half of one plane on each side, and a face that ends in a whole plane can have very different values.", "The cut breaks 14.9 Ce–Sn (3.42 to 3.47 Å), 9.9 Ce–Ce (3.31 to 3.86 Å), 3.7 Ce–Ag (3.19 Å) and 1.2 Ag–Ag (3.31 Å) bonds per nm², for the two new faces together.", "The slab is bare and stoichiometric. A learned potential (PET-OMat) chose its cut and starting positions, from which r²SCAN relaxed it, with its middle held. A reconstruction may have been missed, and no other thickness was tried.", "The values leave out spin–orbit coupling.", "The remaining notes are on the crystal's structure and ground state.", "r²SCAN leaves the 4f electron of trivalent Ce at the Fermi level, which can make an insulator a metal. A partly filled 4f shell has several states in r²SCAN, and a calculation can end in one that is up to 0.1 eV per atom above the lowest.", "r²SCAN can give a metal moments that are too large, or that the real one lacks, and can choose the wrong order."], "caution": "Some of these results are doubtful; see the notes after them.", "structure": {"cell": {"a": 9.652, "c": 6.619}, "sites": [["Ce", "4d", "1/3", "2/3", 0], ["Ce", "6g", 0.2831, 0, 0.25], ["Ag", "2b", 0, 0, 0], ["Sn", "6g", 0.6283, 0, 0.25]], "relaxed_in": "r²SCAN", "starting_structure": "a calculated one from the Materials Project", "slab": {"atoms": 72, "thickness_A": 13.2, "surface_cell": {"a": 9.65, "b": 16.72, "gamma": 90.0}}}, "values": {"surface_energy_J_per_m2": 0.8, "work_function_eV": 2.83, "tensile_surface_stress_averaged_over_directions_N_per_m": 0.5, "outer_atoms_move_out_from_slab_middle_A": {"Ce": -0.09, "Ag": 0.1}, "moment_within_spheres_of_topmost_atoms_μB": {"Ce": 1.29}, "their_moment_within_spheres_in_the_crystal_μB": {"Ce": 1.35}}, "ground_state": {"method": "r²SCAN", "program": "dft", "energy_above_hull_meV_per_atom": 14, "magnetic_order": "ferromagnetic"}, "notes_on_the_results": {"notes": ["Those differ slightly, which adds to the error of any difference between the runs, and can by itself fail a check.", "The final run, on a finer mesh than the relaxation's, leaves forces of up to 0.08 eV/Å, so the moves are rough.", "Another cut of this face gives 0.85 J/m², as the mean of its two sides.", "Another cut of this face, which the learned potential puts about as low or lower, wasn't calculated to the end or failed a check."]}, "run_times": {"this_property": ["The learned potential PET-OMat, first guess at the structure, which DFT may not use (18 atoms): 8 s on 4 vCPUs (AMD EPYC).", "The learned potential PET-OMat, screening and relaxations of candidate slabs, 4 runs (at most 96 atoms): from 2.0 min (1 face) to 5.8 min (11 faces) on 16 vCPUs, summing to 13 min.", "r²SCAN relaxation in a fixed cell, 2 runs (36 atoms, 16 k-points, spin-polarised, cell with vacuum): 47 min (14 steps) and 82 min (50 steps) on 16 vCPUs.", "r²SCAN relaxation in a fixed cell (72 atoms, 12 k-points, spin-polarised, cell with vacuum, 16 steps): 50 min on 32 vCPUs (Intel Xeon).", "r²SCAN single point, 3 runs (spin-polarised): from 7.9 min (18 atoms, 390 k-points) to 32 min (36 atoms, 30 k-points, cell with vacuum) on 16 vCPUs, summing to 69 min.", "r²SCAN single point (72 atoms, 24 k-points, spin-polarised, cell with vacuum): 67 min on 32 vCPUs (Intel Xeon).", "r²SCAN relaxation in a fixed cell, unfinished (72 atoms, 12 k-points, spin-polarised, cell with vacuum): 5.2 h on 32 vCPUs (AMD EPYC).", "r²SCAN relaxation in a fixed cell, with its SCF unconverged, 2 runs (72 atoms, 8 k-points, spin-polarised, cell with vacuum): 2.3 to 4.9 h each on 32 vCPUs.", "r²SCAN relaxation in a fixed cell, with its SCF unconverged, 4 runs (36 atoms, spin-polarised, cell with vacuum): from 27 min (16 k-points) to 82 min (24 k-points, 2 steps) on 16 vCPUs, summing to 3.9 h.", "r²SCAN relaxation in a fixed cell, out of memory, 2 runs (spin-polarised, cell with vacuum): 2 s (36 atoms, 24 k-points) and 7 s (72 atoms, 8 k-points) on 32 vCPUs.", "r²SCAN relaxation in a fixed cell, 2 runs (36 atoms, spin-polarised, cell with vacuum): 3.7 h (24 k-points, 7 steps) and 3.9 h (16 k-points, 13 steps) on 32 vCPUs (Intel Xeon).", "r²SCAN single point, with its SCF unconverged, 2 runs (36 atoms, spin-polarised, cell with vacuum): 40 min (36 k-points) and 1.9 h (54 k-points) on 16 vCPUs.", "r²SCAN single point, 3 runs (36 atoms, spin-polarised): from 67 min (240 k-points) to 2.9 h (36 k-points, cell with vacuum) on 32 vCPUs (Intel Xeon), summing to 6.8 h.", "r²SCAN single point, 2 runs (18 atoms, spin-polarised): 11 min (360 k-points) and 41 min (432 k-points) on 16 vCPUs (Intel Xeon).", "Together these used 1092 vCPU-hours.", "These runs were for 8 cuts of its faces together."]}}